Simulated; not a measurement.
{"formula": "Ge3N4", "space_group": "Fd-3m", "property": "relaxed structure and formation energy", "method": {"name": "r²SCAN", "program": "dft", "known_error": "On compounds other than oxides and halides in our tests, it missed measured formation enthalpies by 0.06 eV per atom and volumes by 1.6% on average. Its competing phases and elements may have used any of our builds. Put on one zero, their energies agreed within 0.13 meV per atom in nine of ten, but about one magnetic run in fifty ended in another state."}, "notes": ["A learned potential took the relaxation's first steps, and DFT finished it. No distortion of lower symmetry was looked for, except any that an order of spins or orbitals brings, so the crystal may be unstable against one.", "The hull is built from a list of measured and predicted phases of these elements, in the same method. Most of those were relaxed by a learned potential and then loosely by DFT, which in a few left the potential's cell as it was.", "A label such as Ge1 counts that element's sites, in the structure's order.", "The formation energy is relative to diamond Ge and N₂ molecules.", "The gap in r²SCAN is typically 20 to 30% too narrow, by our tests."], "values": {"formation_energy_eV_per_atom": -0.056, "energy_above_hull_meV_per_atom": 108, "cohesive_energy_eV_per_atom": 4.46, "band_gap_eV": 2.68, "gap_is_direct": false, "least_direct_gap_eV": 2.71, "density_g_per_cm3": 6.56, "volume_Å3_per_atom": 9.9, "magnetic_order": "none", "dimensions_of_bonding": 3, "is_polar": false, "nearest_neighbours_Å": {"Ge–N": 1.89}, "neighbours": {"Ge1": "4 N at 1.89 Å [GeN₄ tetrahedron]", "Ge2": "6 N at 1.99 Å [GeN₆ octahedron, angles 86 to 94°]", "N": "4 Ge (1 at 1.89 and 3 at 1.99 Å)"}, "shortest_distances_of_other_pairs_Å": {"Ge–Ge": 2.9}, "lowest_mixture_of_other_formulas": [{"formula": "N2", "space_group": "Pa-3", "share_of_atoms": 0.571, "formation_energy_eV_per_atom": -0.016, "structure_is_from": "the Materials Project"}, {"formula": "Ge", "share_of_atoms": 0.429}], "energy_above_that_mixture_meV_per_atom": -47}, "measured": ["Measured: density 6.57 g/cm³ (γ, spinel).", "Measured on Ge3N4 (phase not stated): formation enthalpy -15.1 kcal/mol (298 K).", "Measured on Ge3N4 (phase not stated): formation enthalpy -15.1 kcal/mol, or -0.0935 eV/atom (298 K).", "Measured on Ge3N4 (phase not stated): formation enthalpy -61.9 kJ/mol (298 K)."], "structure": {"origin_choice": 2, "cell": {"a": 8.215}, "sites": [["Ge", "8a", 0.125, 0.125, 0.125], ["Ge", "16d", 0.5, 0.5, 0.5], ["N", "32e", 0.2581, 0.2581, 0.2581]], "relaxed_in": "r²SCAN", "before_relaxation": {"source": "a calculated one from the Materials Project", "space_group": "Fd-3m", "origin_choice": 2, "cell": {"a": 8.312}, "sites": [["Ge", "8a", 0.125, 0.125, 0.125], ["Ge", "16d", 0.5, 0.5, 0.5], ["N", "32e", 0.2582, 0.2582, 0.2582]]}}, "notes_on_the_results": {"notes": ["Through its 4 N, Ge1 shares corners with 12 Ge (Ge–N–Ge 123°). Through its 6 N, Ge2 shares edges with 6 Ge, and corners with 6 Ge (Ge–N–Ge 123°).", "The crystal lies 108 meV per atom above another structure of this formula, one from the Materials Project in space group P31c. That structure has a formation energy of −0.164 eV per atom and 12.4 Å³ per atom, and is listed with 28 atoms in its primitive cell. On its own mesh of k-points, that structure's gap is 2.8 eV in r²SCAN. The Materials Project or the COD lists a sample in that space group.", "No moments survive from a start with parallel spins.", "The band gap is indirect, from a point near k = (0.56, 0.56, 0) to Γ. The least direct gap lies at Γ. Here k is in the reciprocal axes of the conventional cell."]}, "run_times": {"relaxation_and_ground_state": ["r²SCAN single point, 2 runs (14 atoms): 7 s (7×7×7 k-mesh) and 8 s (4×4×4 k-mesh, spin-polarised) on 4 vCPUs (AMD EPYC).", "r²SCAN relaxation (14 atoms, 4×4×4 k-mesh, 5 steps): 7 s on 4 vCPUs (AMD EPYC).", "r²SCAN single point with band energies, 2 runs (14 atoms, 4×4×4 k-mesh): 4 s (bands at 9 k-points) and 6 s (bands at 33 k-points) on 4 vCPUs (AMD EPYC).", "Together these used 2.1 vCPU-minutes."]}}